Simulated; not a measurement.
{"formula": "Sr3Cu2FeO9", "space_group": "P-3m1", "property": "Bader charges", "method": {"name": "r²SCAN, with Bader's analysis of the density", "program": "our DFT code", "known_error": "In our tests on over 100 crystals, our DFT code's and VASP's mean charges of an element differed by 0.01 e in the median, and by about 0.3 e at most, in perchlorates, where our DFT code's match a calculation with all the electrons."}, "notes": ["A Bader charge is not an oxidation state: in a salt it's usually smaller, and in an alloy it also counts how the atoms share the space.", "Our own script averages the atoms' charges, and gives any maximum of the density on a bond between two like atoms of a non-metal or metalloid to those atoms.", "Electrons between the atoms, as in an electride, count as an atom's unless the density has a maximum there.", "The remaining notes are on the crystal's structure and ground state.", "r²SCAN binds monovalent Cu in oxides too weakly against divalent Cu and the metal, by about 0.1 eV for each Cu atom in our test against measurement. So it makes Cu₂O unstable against CuO and Cu, though the real one is stable.", "Without a U, r²SCAN can turn an insulating oxide or halide with moments into a metal.", "r²SCAN can give a metal moments that are too large, or that the real one lacks, and can choose the wrong order."], "values": {"mean_charges_e": {"Sr": 1.63, "Cu": 1.44, "Fe": 1.94, "O": -1.08}, "mean_basin_volumes_Å3": {"Sr": 15.0, "Cu": 7.2, "Fe": 6.2, "O": 11.5}}, "structure": {"cell": {"a": 5.409, "c": 6.664}, "sites": [["Sr", "1a", 0, 0, 0], ["Sr", "2d", "1/3", "2/3", 0.3285], ["Cu", "2d", "1/3", "2/3", 0.8369], ["Fe", "1b", 0, 0, 0.5], ["O", "3e", 0.5, 0, 0], ["O", "6i", 0.1617, 0.8383, 0.6592]], "relaxed_in": "r²SCAN", "starting_structure": "a calculated one from the Alexandria database"}, "ground_state": {"method": "r²SCAN", "program": "our DFT code", "energy_above_hull_meV_per_atom": 73, "magnetic_order": "antiferromagnetic"}, "run_times": {"this_property": ["Our DFT code, r²SCAN single point with Bader charges (30 atoms, 243 k-points, spin-polarised): 24 s on 16 vCPUs (AMD EPYC)."]}}